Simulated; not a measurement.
{"formula": "ZrTi2Ga2", "space_group": "P4/mbm", "property": "electric field gradients and quadrupole couplings", "method": {"name": "r²SCAN", "program": "dft", "known_error": "In our tests on 74 crystals, none a known magnet or with a U, 83 quadrupole couplings lay typically 10% from the measured ones, but small ones can be far off, and in four salts with nearly degenerate d orbitals Fe's Mössbauer splittings were mostly 1.6 to 3 times too large."}, "notes": ["The gradients are for atoms at rest. Vzz is the tensor's principal value of largest size. A coupling is the size of eQVzz/h, for the isotope's tabulated quadrupole moment Q (Stone, IAEA, INDC(NDS)-0833, 2021).", "The gradients are those of the magnetic state, whose order, uneven filling of the orbitals or slight distortion can give a site a gradient or an asymmetry that the structure's symmetry forbids. Where it makes a site's atoms differ, the largest is given. An NQR line leaves out the hyperfine field of that order, which would split it.", "The remaining notes are on the crystal's structure and ground state.", "r²SCAN can give a metal moments that are too large, or that the real one lacks, and can choose the wrong order."], "caution": "Some of these results are doubtful; see the notes after them.", "values": {"sites": {"Zr": {"Vzz_1e21_V_per_m2": 4.96, "asymmetry": 0.0, "isotope": "91Zr", "quadrupole_coupling_size_MHz": 21.1, "highest_NQR_line_MHz": 6.33}, "Ti": {"Vzz_1e21_V_per_m2": -3.1, "asymmetry": 0.3, "isotope": "49Ti", "quadrupole_coupling_size_MHz": 18.5, "highest_NQR_line_MHz": 3.93}, "Ga": {"Vzz_1e21_V_per_m2": 6.39, "asymmetry": 0.47, "Vzz_axis": "along c", "isotope": "69Ga", "quadrupole_coupling_size_MHz": 26.4, "highest_NQR_line_MHz": 13.7}}}, "structure": {"cell": {"a": 7.316, "c": 3.263}, "sites": [["Zr", "2a", 0, 0, 0], ["Ti", "4h", 0.1765, 0.6765, 0.5], ["Ga", "4g", 0.3778, 0.8778, 0]], "relaxed_in": "r²SCAN", "starting_structure": "a calculated one from the Alexandria database"}, "ground_state": {"method": "r²SCAN", "program": "dft", "energy_above_hull_meV_per_atom": 81, "magnetic_order": "antiferromagnetic"}, "notes_on_the_results": {"notes": ["By Löwdin's projections, Ga's p orbital along the axis of Vzz holds 0.80 electrons, and the two across it 0.92 each on average. These counts move charge from anions to cations, so they compare only between sites with like neighbours, and to about 0.03 electron. In our tests an imbalance of under 0.2 electron followed the gradient poorly.", "At Zr and Ti, a coarser mesh of k-points may change the gradient by up to a quarter, or by 0.04 × 10²¹ V/m² where it is small."]}, "run_times": {"this_property": ["r²SCAN single point with electric field gradients, 2 runs (20 atoms, spin-polarised): 27 s (250 k-points) and 40 s (504 k-points) on 16 vCPUs (AMD EPYC).", "r²SCAN single point (20 atoms, 250 k-points, spin-polarised): 24 s on 16 vCPUs (AMD EPYC).", "Together these used 24 vCPU-minutes."]}}